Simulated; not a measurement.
{"formula": "Ir2MnAl", "space_group": "P4/mmm", "property": "magnetic ground state among collinear orders", "method": {"name": "r²SCAN", "program": "dft", "known_error": "On metals of V to Ni other than oxides and halides in our tests, it told rightly whether a magnet has a net moment or is an antiferromagnet in 82 of 96, made strong magnets' net moments 14% too large on average, and gave moments to 13 of 22 that have no magnetic order. Its competing phases and elements may have used any of our builds. Put on one zero, their energies agreed within 0.13 meV per atom in nine of ten, but about one magnetic run in fifty ended in another state."}, "notes": ["The moments are spins alone, and a site's is that within a sphere whose radius is about 0.4 of its atom's shortest bond.", "The values with spin–orbit coupling rest on a further run, with no atom moved and the spins started along c. All the others leave it out.", "Plain r²SCAN's moments in the antiferromagnetic metals that we tested were about right where the measured ones are large, but 1 to 2 μB too high where those are about 2 μB or less. Plain r²SCAN also gives moments, small or large, to many metals that have no magnetic order."], "caution": "Some of these results are doubtful; see the notes after them.", "values": {"magnetic_order": "antiferromagnetic", "kind_of_order_is_decided_in_this_method": true, "net_moment_μB_per_formula_unit": 0.0, "site_moments_μB": {"Ir": [0.1, -0.1], "Mn": [3.84, -3.84]}, "with_spin_orbit": {"sizes_of_spin_moments_μB": {"Mn": 3.82}}, "without_it_on_the_same_k_points": {"sizes_of_spin_moments_μB": {"Mn": 3.84}}, "list_of_orders": [{"order": "the ground state's order (spins opposed in half of the Mn–Mn pairs at 3.01 Å, half at 4.26 Å and all at 6.07 Å)", "energy_meV_per_magnetic_atom": -54}, {"order": "spins opposed in half of the Mn–Mn pairs at 3.01 Å, half at 4.26 Å and half at 6.07 Å", "energy_meV_per_magnetic_atom": -41}, {"order": "spins opposed in none of the Mn–Mn pairs at 3.01 Å, none at 4.26 Å and all at 6.07 Å", "energy_meV_per_magnetic_atom": -24}, {"order": "parallel spins", "energy_meV_per_magnetic_atom": 0}, {"order": "spins opposed in all of the Mn–Mn pairs at 3.01 Å, none at 4.26 Å and all at 6.07 Å", "energy_meV_per_magnetic_atom": 44}]}, "structure": {"cell": {"a": 2.996, "c": 6.12}, "sites": [["Ir", "2g", 0, 0, 0.2591], ["Mn", "1c", 0.5, 0.5, 0], ["Al", "1d", 0.5, 0.5, 0.5]], "relaxed_in": "r²SCAN", "starting_structure": "a calculated one from the Open Quantum Materials Database"}, "ground_state": {"method": "r²SCAN", "program": "dft", "energy_above_hull_meV_per_atom": 26}, "notes_on_the_results": {"notes": ["By their coarse meshes of k-points, the list's energies can be several meV off.", "Another structure of this formula, one from the Materials Project in space group Fm-3m, lies 8 meV per atom below the crystal.", "Spins are opposed in half of the Mn–Mn pairs at 3.00 Å and in half at 4.24 Å. The spins form (112) layers 1.7 Å apart, two up and two down.", "This is the lowest state found from eight collinear starts. The list's distances and energies, per Mn, are from rougher runs with fewer k-points, on the structure relaxed from parallel spins. With the two compared states relaxed and with the full k-points, this state lies 64 meV per Mn below parallel spins. The list leaves out further states, from +30 up.", "By our own fit to the orders' energies, the couplings compete. So a non-collinear order, which this search leaves out, may be lower.", "In its magnetic order, a distortion shifts atoms by up to 0.02 Å, which is averaged out in the structure that is given."]}}